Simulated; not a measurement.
{"formula": "IrS2", "space_group": "Pnma", "property": "relaxed structure and ground state", "method": {"name": "BEEF-vdW", "program": "VASP 6.6.1", "in_general": "The crystal is relaxed with density functional theory in VASP, a plane-wave PAW code, using BEEF-vdW, a nonlocal van der Waals functional that was trained on molecules, solids and surfaces, with spin. DFT starts from a learned potential's guess (PET-MAD or PET-OMat) where that lies near the starting structure, and from the starting structure too where the guess goes far. A few collinear magnetic orders are tried wherever a moment survives, and the relaxation keeps the starting symmetry unless such an order lowers it. All this is at 0 K, for perfectly ordered crystals, without zero-point energy, spin–orbit coupling or a Hubbard U. VASP gives the energies, forces and stresses, and our own optimiser moves the atoms and the cell, with the stress corrected for the finite cutoff."}, "structure": {"cell": {"a": 20.131, "b": 3.611, "c": 5.708}, "sites": [["Ir", "4c", 0.0771, 0.25, 0.0737], ["Ir", "4c", 0.304, 0.25, 0.0585], ["S", "4c", 0.1234, 0.25, 0.4537], ["S", "4c", 0.2631, 0.25, 0.6798], ["S", "4c", 0.3595, 0.25, 0.4363], ["S", "4c", 0.4914, 0.25, 0.7227]], "relaxed_in": "BEEF-vdW", "starting_structure": "a measured one from the Crystallography Open Database", "before_relaxation": {"space_group": "Pnma", "cell": {"a": 19.791, "b": 3.567, "c": 5.624}, "sites": [["Ir", "4c", 0.0769, 0.25, 0.076], ["Ir", "4c", 0.3038, 0.25, 0.0599], ["S", "4c", 0.1247, 0.25, 0.4531], ["S", "4c", 0.2631, 0.25, 0.672], ["S", "4c", 0.3585, 0.25, 0.4388], ["S", "4c", 0.4908, 0.25, 0.727]]}}, "values": {"volume_Å3_per_atom": 17.29, "density_g_per_cm3": 8.21, "formation_energy_eV_per_atom": -0.362, "band_gap_eV": 0.5, "least_direct_gap_eV": 0.63, "magnetic_order": "none"}, "measured": ["Measured at an unlisted temperature: a = 19.791 Å, b = 3.567 Å and c = 5.624 Å (Jobic et al., Journal of Solid State Chemistry 89, 315, 1990; COD 1538595). The relaxed volume is 4.5% larger. In the measured cell, the relaxed fractional coordinates put every atom within 0.05 Å of its measured place."], "notes_on_the_results": {"notes": ["Relaxed IrS₂: space group Pnma, 24 atoms in the primitive cell, 17.29 Å³ per atom, 8.21 g/cm³", "Neighbours: Ir1 has 6 S at 2.35 to 2.43 Å [IrS₆ octahedron, angles 81 to 101°]. Ir2 has 6 S at 2.31 to 2.43 Å [IrS₆ octahedron, angles 81 to 100°]. S1 has 3 Ir (1 at 2.36 and 2 at 2.40 Å). S2 has 3 Ir (1 at 2.31 and 2 at 2.36 Å) and 1 S at 2.39 Å. S3 has 3 Ir (2 at 2.35 and 1 at 2.43 Å) and 1 S at 2.39 Å. S4 has 3 Ir (1 at 2.42 and 2 at 2.43 Å). The shortest Ir–Ir distance is 3.61 Å.", "Formation energy: −0.362 eV per atom, from fcc Ir (space group Fm-3m) and orthorhombic S₈ (space group Fddd).", "Magnetism: no moments survive from a start with parallel spins.", "Band gap (BEEF-vdW): 0.50 eV, indirect, from a point near k = (0, 0.15, 0.17) to the zone-boundary point k = (0, 0.5, 0.5). The least direct gap is 0.63 eV, at a point near k = (0, 0, 0.06). Here k is in the reciprocal axes of the conventional cell."]}, "run_times": {"this_calculation": ["VASP, BEEF-vdW single point, 3 runs (24 atoms): from 2.4 min (96 k-points) to 2.7 min (48 k-points) on 32 vCPUs (AMD EPYC), summing to 7.6 min.", "The learned potential PET-OMat, finite-difference Hessian to precondition DFT's relaxation (24 atoms): 10 s on 4 vCPUs (AMD EPYC).", "VASP, BEEF-vdW relaxation (24 atoms, 24 k-points, 4 steps): 3.9 min on 32 vCPUs (AMD EPYC).", "VASP, BEEF-vdW single point with band energies (24 atoms, 48 k-points, bands at 106 k-points): 8.3 min on 32 vCPUs (AMD EPYC).", "Together these used 11 vCPU-hours."]}}